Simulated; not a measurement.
{"formula": "Ti2CrIr", "space_group": "P4/mmm", "property": "Mössbauer parameters", "of": {"nucleus": "193Ir"}, "method": {"name": "r²SCAN", "program": "dft", "known_error": "These runs use the DFT code's usual PAW data, as the ground state did."}, "notes": ["The hyperfine field rests on the calculated magnetic order, leaves out its orbital and dipolar parts, which can be as large, and isn't given as a value. It has hardly been tested at this nucleus, and may be several times off.", "Spin–orbit coupling is left out, which can move the gradients at and beside Ir. In our tests it moved some heavy elements' by next to nothing, and Bi's in Bi₂Se₃ by over half.", "The gradients are those of the magnetic state, whose order, uneven filling of the orbitals or slight distortion can give a site a gradient or an asymmetry that the structure's symmetry forbids.", "The remaining notes are on the crystal's structure and ground state.", "r²SCAN puts the magnetic metals Cr, Fe and Co too low in energy beside many of their compounds, so one that has been made can seem unstable, most of all where that element is among its competing phases.", "r²SCAN can give a metal moments that are too large, or that the real one lacks, and can choose the wrong order."], "caution": "The crystal's structure or ground state is in some doubt; see the notes after the results.", "values": {"sites": {"Ir": {"isomer_shift_mm_per_s": 1.79, "quadrupole_splitting_mm_per_s": 3.09, "Vzz_1e21_V_per_m2": 20.0, "asymmetry": 0, "Vzz_axis": "along c", "contact_hyperfine_field_T": null}}}, "structure": {"cell": {"a": 4.369, "c": 3.028}, "sites": [["Ti", "2e", 0, 0.5, 0.5], ["Cr", "1a", 0, 0, 0], ["Ir", "1c", 0.5, 0.5, 0]], "relaxed_in": "r²SCAN", "starting_structure": "a calculated one from the Open Quantum Materials Database"}, "ground_state": {"method": "r²SCAN", "program": "dft", "energy_above_hull_meV_per_atom": 18, "magnetic_order": "ferromagnetic"}, "notes_on_the_results": {"notes": ["The parameters are for atoms at rest. Velocities are for the γ ray of 73 keV. The splitting has the sign of eQVzz, for the ground level's tabulated quadrupole moment Q of +751 mb (Stone, IAEA, INDC(NDS)-0833, 2021).", "At Ir the calculation gives a contact hyperfine field of +3.4 T, counted as positive along the crystal's net spin moment.", "By Löwdin's projections in the DFT code, Ir's d orbitals hold 7.95 electrons, and dxy + dx²−y² − (dxz + dyz)/2 − dz² is +0.05, with z along the axis of Vzz. These counts move charge from anions to cations, so they compare only between sites with like neighbours, and to about 0.03 electron. A positive imbalance makes Vzz more positive, but uneven p orbitals, which aren't counted, often outweigh it.", "The isomer shift is against Ir metal, from the density at the nucleus by a straight line that is fitted to the measured shifts of 7 sites. So few sites make the known error itself unsure, and five of them are complex ions, which we calculated in salts of our own choice.", "The remaining notes are on the crystal's structure and ground state.", "Another structure of this formula, one from the Materials Project in space group Fm-3m, lies 11 meV per atom below the crystal."]}, "run_times": {"this_property": ["r²SCAN single point with electric field gradients (4 atoms, 16,848 k-points, spin-polarised): 2.1 min on 16 vCPUs (Intel Xeon).", "r²SCAN single point with electric field gradients on a coarser k-mesh as a check (4 atoms, 6,422 k-points, spin-polarised): 64 s on 4 vCPUs (Intel Xeon).", "r²SCAN single point (4 atoms, 3,564 k-points, spin-polarised): 1.8 min on 4 vCPUs (Intel Xeon).", "Together these used 45 vCPU-minutes."]}}